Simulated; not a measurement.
{"film": "amorphous In–Ga–Zn oxide (In:Ga:Zn = 2:1:2)", "defect": "an oxygen vacancy", "method": "Plane-wave PAW DFT in VASP 6.6.1, with the potentials In_d, Ga_d_GW, Zn, O and H, at 450 eV, in a periodic amorphous cell of about 72 metal atoms, made self-consistent at the one k-point (¼, ¼, ¼). Each run begins with a rough one in PBEsol, which in a charged cell gives a BRMIX warning, as it starts from neutral atoms. Every run is a single point at a structure that r²SCAN relaxed in our DFT code, in a cell that a learned potential had quenched. A defect's structure is a minimum from a search about one site. It needn't be the lowest there, nor its charge the stable one. The cell has one defect for about 100 O, and a uniform background cancels any charge. Its O are matched to the perfect film's by the least movement, which also names any vacant site, and a distance from the defect is from the nearest of that site and its H. The O K edge is the absorption of X-rays by one O's 1s electron, in the dipole approximation, as the mean of three polarisations. The cell is made self-consistent, without spin, with a whole 1s electron or half of one taken from that O and from the cell, in the meta-GGA r²SCAN or LAK. With that density held, the empty levels are found at four special k-points. A line's energy is its level, plus the cost in total energy of the whole hole in the same functional, plus one constant for each method, which puts crystalline ZnO's highest peak at 537.6 eV, the median of seven published spectra, which span 1.1 eV. Lines are Gaussians, 1 eV wide at half height, and there are no vibrations or excitations of a second electron. Everything is for 528 to 548 eV. The edge is where the cross-section first reaches 0.25 Mb, the mean energy is weighted by it, and a peak is a maximum that stands out by 3% of the highest. An initial-state shift is the depth of r²SCAN's 1s level with no hole, less the mean in the perfect cell. For that, the levels of the half of the atoms that lie furthest from the defect are aligned with the perfect cell's. The O is the hydroxyl's, or at a vacancy the one within 4 Å whose level the vacancy changes most, up or down. It's compared with the O at the same site of the perfect film. A film's spectrum would be the mean over all its O. The initial-state shifts aren't corrected for the charged defect's periodic images or background. In, Ga and Zn count as bonded to O within 2.65, 2.35 and 2.5 Å, and to H within 2.45, 2.2 and 2.25, and H to O within 1.3.", "film's_making": "The film is modelled by 7 cubic, periodic and stoichiometric cells of 161 atoms, with no surface and no hydrogen of their own. A learned potential cooled each from a melt, at 10 K/ps from 1,900 to 700 K, at no pressure. 1 more of this film's cells was dropped for beginning to crystallise. r²SCAN relaxed the cells to zero pressure, though a cube keeps a shear stress of about 1 GPa, and aged them: it put a vacancy (neutral, and +2) or a proton at each O, or a hydride beside each metal atom, relaxed, undid that and relaxed again, and kept any form that was over 0.04 eV lower with no O–O or metal–metal bond. A wider search can still find lower ones. A sputtered or ALD film isn't made so, and its structure may differ.", "known_errors": "At three sites in r²SCAN with a whole hole, a 3×3×3 mesh in place of the four k-points changed the cross-section by 1% on average, and moved the edge and peaks by at most 0.1 eV, though a faint peak can come or go. No larger cell was tried, and no second code has repeated a spectrum.", "lab_check": "Six measured peaks of crystalline β-Ga₂O₃, In₂O₃ and Mg(OH)₂ were compared with our nearest ones. On the scale that we had fixed beforehand, from the highest peaks of ZnO and MgO, r²SCAN's with a whole hole were 1.0 eV off on average, or 30% of the peaks' spacing, which misses our bar of 15%. That matched different peaks of MgO, so after seeing the spectra we set the scale here on ZnO alone. On it the miss is 0.5 eV (15%) with a whole hole in either functional, which is no fresh test. Half a hole does as well on the oxides, but gives no separate first peak in the hydroxide. The heights weren't checked, and we found no measured spectrum of a film like these or of a defect.", "series": "O K edges: oxygen vacancies in amorphous In–Ga–Zn oxide (In:Ga:Zn = 2:1:2)", "cell": {"name": "cell 1, site 81", "atoms_with_no_defect": "In28 Ga14 Zn28 O91", "side_Å": 12.74, "film's_density_g/cm³": 6.03}, "charge": "+2", "metals_about_the_vacant_site_in_the_perfect_film": "GaZn3", "atoms_within_4_Å_of_the_defect_or_described_below,_by_their_numbers_in_this_cell,_xyz_in_Å": "the vacant site: 0.00 0.00 0.00; O 156: 0.32 1.05 1.84; Ga 28: 0.56 -0.76 1.93; Zn 57: -1.69 0.90 -0.98; Zn 67: 1.01 -0.67 -1.95; O 122: -0.91 -0.52 -2.21; O 114: 1.91 0.93 -1.27; Zn 43: 0.90 2.52 -0.38; O 112: -0.53 -2.19 1.61; O 134: -1.01 2.59 -0.24; O 81: 2.30 -1.01 1.27; O 109: -2.94 -0.55 -0.14; O 97: 1.19 -2.53 -1.13; Zn 48: 3.12 0.54 0.36; Zn 52: -2.35 -2.13 0.76; Zn 66: -1.40 -2.50 -1.99; In 25: -1.16 2.60 2.02; O 89: 2.51 2.43 0.72; Zn 69: 2.80 -2.40 -0.07; O 78: -2.93 1.48 2.22", "about_this_form": ["A wider search in r²SCAN has since found a lower form at this site and charge.", "The film doesn't go back once this defect is undone, so its changes include a lasting rearrangement."], "O": "atom 112", "is": "the most changed O within 4 Å", "neighbours_(and_how_many_O_each_metal_has)": "Ga at 1.82 Å (4 O), Zn at 2.01 Å (4 O), In at 2.08 Å (4 O)", "from_the_defect_Å": 2.77, "in_the_perfect_film": "Ga at 1.88 Å (5 O), Zn at 1.99 Å (4 O), In at 2.09 Å (5 O)", "moved_from_there_Å": 0.17, "initial-state_shift_in_r²SCAN_eV": 0.59, "of_which_the_change_from_the_perfect_film_eV": 0.67, "absorption_in_the_perfect_film": {"cross-section_in_Mb_at_every_0.5_eV_from_528_eV": {"r²SCAN, whole hole": "0.00 0.00 0.00 0.00 0.01 0.05 0.12 0.22 0.33 0.46 0.65 0.82 0.89 0.87 0.88 0.96 0.87 0.78 0.77 0.72 0.65 0.62 0.58 0.52 0.47 0.45 0.47 0.47 0.46 0.53 0.55 0.43 0.32 0.27 0.27 0.28 0.30 0.32 0.33 0.37 0.39", "r²SCAN, half a hole": "0.00 0.00 0.00 0.01 0.03 0.08 0.17 0.27 0.36 0.47 0.60 0.75 0.81 0.85 0.97 1.04 0.96 0.93 0.93 0.88 0.89 0.85 0.77 0.65 0.58 0.58 0.57 0.55 0.64 0.74 0.64 0.46 0.37 0.34 0.33 0.35 0.36 0.36 0.39 0.41 0.40", "LAK, whole hole": "0.00 0.00 0.00 0.00 0.02 0.07 0.14 0.24 0.34 0.50 0.70 0.82 0.85 0.80 0.84 0.93 0.84 0.75 0.74 0.68 0.62 0.60 0.57 0.52 0.46 0.44 0.45 0.44 0.43 0.49 0.53 0.43 0.32 0.27 0.27 0.28 0.30 0.31 0.33 0.37 0.38"}, "peaks_in_eV_(and_Mb)": {"r²SCAN, whole hole": "534.0 (0.89), 535.5 (0.96), 542.8 (0.56)", "r²SCAN, half a hole": "535.4 (1.05), 542.5 (0.74)", "LAK, whole hole": "533.8 (0.85), 535.5 (0.93), 542.9 (0.53)"}, "edge_eV": {"r²SCAN, whole hole": 531.63, "r²SCAN, half a hole": 531.41, "LAK, whole hole": 531.57}, "mean_energy_eV": {"r²SCAN, whole hole": 538.41, "r²SCAN, half a hole": 538.64, "LAK, whole hole": 538.37}}, "absorption_with_the_defect": {"cross-section_in_Mb_at_every_0.5_eV_from_528_eV": {"r²SCAN, whole hole": "0.00 0.00 0.00 0.00 0.01 0.05 0.16 0.26 0.43 0.63 0.80 0.82 0.76 0.73 0.66 0.65 0.76 0.85 0.83 0.76 0.69 0.59 0.54 0.53 0.48 0.46 0.48 0.48 0.44 0.41 0.43 0.46 0.44 0.39 0.36 0.36 0.35 0.34 0.35 0.37 0.38", "r²SCAN, half a hole": "0.00 0.00 0.00 0.00 0.02 0.09 0.20 0.34 0.44 0.57 0.72 0.80 0.88 0.85 0.68 0.68 0.84 0.91 0.90 0.94 0.89 0.80 0.74 0.65 0.60 0.59 0.60 0.57 0.51 0.52 0.58 0.57 0.50 0.45 0.44 0.43 0.39 0.38 0.39 0.40 0.42", "LAK, whole hole": "0.00 0.00 0.00 0.00 0.01 0.09 0.18 0.28 0.50 0.70 0.81 0.77 0.70 0.68 0.64 0.64 0.72 0.82 0.79 0.71 0.65 0.56 0.53 0.52 0.48 0.46 0.47 0.46 0.43 0.39 0.40 0.44 0.43 0.38 0.36 0.36 0.35 0.34 0.36 0.37 0.38"}, "peaks_in_eV_(and_Mb)": {"r²SCAN, whole hole": "533.3 (0.83), 536.6 (0.86), 543.6 (0.46)", "r²SCAN, half a hole": "534.2 (0.89), 537.6 (0.95), 543.2 (0.59)", "LAK, whole hole": "533.1 (0.81), 536.6 (0.82), 543.6 (0.45)"}, "edge_eV": {"r²SCAN, whole hole": 531.47, "r²SCAN, half a hole": 531.17, "LAK, whole hole": 531.39}, "mean_energy_eV": {"r²SCAN, whole hole": 538.53, "r²SCAN, half a hole": 538.72, "LAK, whole hole": 538.48}}, "change_from_the_perfect_film_eV": {"edge": {"r²SCAN, whole hole": -0.17, "r²SCAN, half a hole": -0.24, "LAK, whole hole": -0.17}, "mean energy": {"r²SCAN, whole hole": 0.12, "r²SCAN, half a hole": 0.08, "LAK, whole hole": 0.1}}, "run_times": ["r²SCAN ground state, with core levels and field gradients, in VASP, 2 runs (160 to 161 atoms): 555 to 765 s each on 16 vCPUs (AMD EPYC, Intel Xeon).", "r²SCAN single point with a core hole, and its absorption at that density, in VASP, 2 runs (160 to 161 atoms): 1,735 to 2,047 s each on 16 vCPUs (AMD EPYC, Intel Xeon).", "r²SCAN single point with half a core hole, and its absorption at that density, in VASP, 2 runs (160 to 161 atoms): 1,710 to 1,762 s each on 16 vCPUs (AMD EPYC, Intel Xeon).", "LAK single point with a core hole, and its absorption at that density, in VASP, 2 runs (160 to 161 atoms): 1,340 to 1,595 s each on 16 vCPUs (AMD EPYC, Intel Xeon).", "LAK ground state, with core levels and field gradients, in VASP, 2 runs (160 to 161 atoms): 770 to 921 s each on 16 vCPUs (AMD EPYC)."]}